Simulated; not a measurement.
{"formula": "FeSb2S4", "space_group": "Pnma", "property": "Mössbauer parameters", "of": {"nucleus": "121Sb"}, "method": {"name": "r²SCAN", "program": "dft", "known_error": "In our tests its isomer shifts missed 16 measured ones by 0.5 mm/s on average, and its quadrupole couplings missed 83 measured ones of various elements, three of them Sb's, by 10% in the median."}, "notes": ["The parameters are for atoms at rest. Velocities are for the γ ray of 37.13 keV. The coupling is eQVzz, for the ground level's tabulated quadrupole moment Q of −543 mb (Stone, IAEA, INDC(NDS)-0833, 2021). A site's number counts its element's sites in the structure's order.", "The hyperfine field rests on the calculated magnetic order, leaves out its orbital and dipolar parts, and isn't given as a value. At Sb in Pd₂MnSb it was 15% too large (Phys. Rev. C 13, OSTI 7362589).", "The isomer shift is against InSb, from the density at the nucleus by a straight line that is fitted to the measured shifts of 16 sites. In our tests that line put InSb itself at +0.47 mm/s, and not at zero. How well it ranks similar crystals hasn't been tested.", "Spin–orbit coupling is left out, which can move the gradients at and beside Sb. In our tests it moved some heavy elements' by next to nothing, and Bi's in Bi₂Se₃ by over half.", "The gradients are those of the magnetic state, whose order, uneven filling of the orbitals or slight distortion can give a site a gradient or an asymmetry that the structure's symmetry forbids.", "The remaining notes are on the crystal's structure and ground state.", "r²SCAN can choose the wrong magnetic order, or give one to a crystal that really has none."], "caution": "The crystal's structure or ground state is in some doubt; see the notes after the results.", "structure": {"cell": {"a": 11.589, "b": 3.753, "c": 14.387}, "sites": [["Fe", "4c", 0.1818, 0.25, 0.1656], ["Sb", "4c", 0.0386, 0.25, 0.6183], ["Sb", "4c", 0.3576, 0.25, 0.4392], ["S", "4c", 0.0737, 0.25, 0.3077], ["S", "4c", 0.201, 0.25, 0.7257], ["S", "4c", 0.2711, 0.25, 0.0081], ["S", "4c", 0.4506, 0.25, 0.5951]], "relaxed_in": "r²SCAN", "starting_structure": "a measured one from the Crystallography Open Database"}, "values": {"sites": {"Sb1": {"isomer_shift_mm_per_s": -4.46, "quadrupole_coupling_mm_per_s": 11.36, "Vzz_1e21_V_per_m2": -25.9, "asymmetry": 0.16, "Vzz_axis": "at 38° to its shortest bond (to S)", "contact_hyperfine_field_T": null}, "Sb2": {"isomer_shift_mm_per_s": -6.11, "quadrupole_coupling_mm_per_s": 9.33, "Vzz_1e21_V_per_m2": -21.3, "asymmetry": 0.18, "Vzz_axis": "along c", "contact_hyperfine_field_T": null}}, "mean_isomer_shift_mm_per_s": -5.29}, "ground_state": {"method": "r²SCAN", "program": "dft", "energy_above_hull_meV_per_atom": 37, "magnetic_order": "antiferromagnetic"}, "notes_on_the_results": {"notes": ["At Sb1 the calculation gives a contact hyperfine field of size 2.4 T.", "At Sb2 the calculation gives a contact hyperfine field of size 0.3 T.", "By Löwdin's projections, Sb1's valence shell holds 1.81 s and 2.49 p electrons, of which the p orbital along the axis of Vzz holds 0.99 electrons, and the two across it 0.75 each on average; Sb2's valence shell holds 1.87 s and 2.35 p electrons, of which the p orbital along the axis of Vzz holds 0.89 electrons, and the two across it 0.73 each on average. These counts move charge from anions to cations, so they compare only between sites with like neighbours, and to about 0.03 electron. In our tests such counts followed large changes of a gradient, but not always those of about 10%. In a few test crystals an s electron was worth about −19 mm/s of shift, and a p electron +1.", "The remaining notes are on the crystal's structure and ground state.", "Without a U, the gap in r²SCAN of a compound with moments on an open d shell can be several times too narrow."]}, "run_times": {"this_property": ["r²SCAN single point with electric field gradients (56 atoms, 36 k-points, spin-polarised): 1.9 min on 16 vCPUs (AMD EPYC).", "r²SCAN single point (56 atoms, 36 k-points, spin-polarised): 3.0 min on 16 vCPUs (AMD EPYC).", "Together these used 80 vCPU-minutes."]}}